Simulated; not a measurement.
{"formula": "Co2ZrGe", "space_group": "Fm-3m", "property": "optical response and colour of a metal", "method": {"name": "r²SCAN", "program": "dft", "known_error": "In our tests on 21 metals, its reflectance near 633 nm missed the measured one by 4 percentage points in the median, but by 19 to 28 in copper, TiN and AuAl₂, and in an earlier test by 38 in VN."}, "notes": ["The spectrum is that of independent particles, without local fields or spin–orbit coupling. The free electrons' damping isn't calculated, but taken as 0.1 eV. The transitions between bands are smeared by 0.1 eV, and their lifetimes, which would smooth peaks and dips, are left out.", "A reflectance is a flat surface's at normal incidence, and the colour is that of its mirror reflection in daylight. They and ε are means over polarisations. The film is free-standing and has that mean ε, and the sunlight is AM1.5G. The sphere is far smaller than the wavelength, and a value for a range is a mean over photon energy. The dip is the lowest clear local minimum from 390 to 750 nm, and its place is only rough.", "These are the figures of the magnetic order that is given, and can change much with that order. The plasma energy and colour can be far off if the moments are false.", "The lowest plasmon is taken as the first energy at which ε₁ rises through zero with an ε₂ under 2, or under 5 if that zero is sharp. The strongest peak of energy loss can lie far higher. Over 8 eV ε₁ often grazes zero, so the plasmon can be many eV wide, and another zero could have counted. Its energy hasn't been tested against measurement.", "The remaining notes are on the crystal's structure and ground state.", "r²SCAN puts the magnetic metals Cr, Fe and Co too low in energy beside many of their compounds, so one that has been made can seem unstable, most of all where that element is among its competing phases.", "r²SCAN can give a metal moments that are too large, or that the real one lacks, and can choose the wrong order."], "structure": {"cell": {"a": 6.036}, "sites": [["Co", "8c", 0.25, 0.25, 0.25], ["Zr", "4a", 0, 0, 0], ["Ge", "4b", 0.5, 0.5, 0.5]], "relaxed_in": "r²SCAN", "starting_structure": "a calculated one from the Alexandria database"}, "values": {"unscreened_plasma_energy_of_free_electrons_eV": 3.16, "lowest_plasmon_eV": 16.17, "interband_onset_eV": null, "reflectance_percent": {"450 nm": 47, "550 nm": 56, "633 nm": 49, "650 nm": 48}, "permittivity_at_633_nm": {"ε1": 28, "ε2": 12}, "dip_in_reflectance": {"wavelength_nm": 460, "reflectance_percent": 47}, "interband_ε2": {"0.5 eV": 8.4, "0.75 eV": 6.9, "1 eV": 8.7, "1.25 eV": 8.7, "1.5 eV": 7.7, "2 eV": 13, "3 eV": 22, "5 eV": 12}, "colour_CIELAB": {"L*": 78, "a*": -5, "b*": 5, "C*": 7}, "sunlight_absorbed_by_an_opaque_piece_percent": 54, "daylight_through_a_10_nm_film_percent": 15, "absorption_of_a_small_sphere_in_water_um2_per_um3": {"400 to 700 nm": 6.4, "700 to 1350 nm": 2.5}, "mean_interband_ε2_from_800_to_2500_nm": 8.0}, "ground_state": {"method": "r²SCAN", "program": "dft", "energy_above_hull_meV_per_atom": 87, "magnetic_order": "ferromagnetic"}, "notes_on_the_results": {"notes": ["The mean ε₁ first rises through zero at 0.64 eV, but with an ε₂ of 11 that is too damped to count as a plasmon. The lowest zero that is sharp, or has little loss, is the plasmon at 16.17 eV.", "Up to 8 eV, the mean ε₂ of the transitions between bands has local peaks of 31 at 2.3 eV and 27 at 3.6 eV. It is already over 1 at 0.3 eV, the lowest energy that is looked at, so no onset is given. A clear window, in which it stays under 1 just above the plasmon, is looked for only where the plasmon lies under 5 eV.", "Between 0.5 and 5 eV, a small sphere of it in water absorbs with its most prominent peak at 0.64 eV, where its cross-section for each volume is 5.8 μm² per μm³ and ε is −0.31 + 11i. By 5 eV that cross-section has risen further, to 43. The sphere's plasmon needs ε₁ near −3.5 and a small ε₂."]}, "run_times": {"this_property": ["r²SCAN single point with independent-particle optics (4 atoms, 16×16×16 k-mesh, 65 bands, k·p interpolation between the k-points, spin-polarised): 68 s on 4 vCPUs (AMD EPYC)."]}}